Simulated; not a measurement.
{"formula": "Sr2CuSi2O7", "space_group": "P-42_1m", "property": "altermagnetism and spin splitting", "method": {"name": "r²SCAN", "program": "dft", "known_error": "Its classing of a given order agreed with a second analysis for all 137 antiferromagnets in our tests, and r²SCAN overstated the largest splitting by 40% in the one metal that we set against photoemission (Yang et al., arXiv:2405.12575)."}, "notes": ["A mean splitting is over a k-mesh with points where symmetry allows no splitting, which in our tests made it typically 5% too low, and can hide most of a small one.", "The search can miss an order that alternates from cell to cell, which would be no altermagnet. In our tests on 166 altermagnets that such a search had put below all other sorts of order, a missed one cut that lead by over 25% in a quarter of them, and lay below the altermagnet in two.", "The remaining notes are on the crystal's structure and ground state.", "r²SCAN can choose the wrong magnetic order, or give one to a crystal that really has none."], "caution": "The crystal's structure or ground state is in some doubt; see the notes after the results.", "values": {"is_altermagnet": true, "largest_spin_moment_within_a_sphere_μB": 0.69, "wave_type": "g", "mean_splitting_in_the_top_1_eV_of_filled_states_eV": 0.005, "mean_splitting_in_the_bottom_1_eV_of_empty_states_eV": 0.0, "largest_splitting_in_those_filled_states_eV": 0.061, "is_clearly_below_other_sorts_of_order": false, "best_other_order_less_best_altermagnet_meV_per_magnetic_atom": 0.0}, "structure": {"cell": {"a": 8.126, "c": 5.047}, "sites": [["Sr", "4e", 0.1662, 0.6662, 0.4918], ["Cu", "2a", 0, 0, 0], ["Si", "4e", 0.3637, 0.8637, 0.0364], ["O", "2c", 0, 0.5, 0.8488], ["O", "4e", 0.3651, 0.8651, 0.7194], ["O", "8f", 0.081, 0.1931, 0.8219]], "relaxed_in": "r²SCAN", "starting_structure": "a calculated one from the Materials Project"}, "ground_state": {"method": "r²SCAN", "program": "dft", "energy_above_hull_meV_per_atom": 37, "magnetic_order": "antiferromagnetic"}, "notes_on_the_results": {"notes": ["In the calculated order, spins are parallel out to 5.05 Å, and opposed in all of the Cu–Cu pairs at 5.75 Å and in all at 7.65 Å. The real crystal's pattern can be another.", "It is an altermagnet, of g-wave type. No translation or inversion takes one spin's atoms to the other's, but a twofold screw rotation does. So the two spins' bands are split, with a sign that changes across four surfaces through Γ. Of the orders that were searched, the best that isn't an altermagnet lies within 0.5 meV per Cu of it, which is too close to rank. That compares the best order of each sort on the structure and k-points of the search's rougher runs, and so leaves out what each gains by relaxing. Some planes of its magnetic atoms lie 5.7 Å apart, and with the spins reversed in every other period across those it would be no altermagnet. With no atom moved, that order lies 1.9 meV per Cu higher. The energy that is given for the best other order counts that one too.", "The splittings leave out spin–orbit coupling, and are between each band and the same band of the other spin at its k-point. The largest splitting found in the top 1 eV of the filled states is 0.061 eV, between −0.71 and −0.65 eV from the valence top, at a point near k = (0.37, 0.12, 0.5). Bands are paired in order of energy, which understates a splitting where they cross. Here k is in the reciprocal axes of the conventional cell.", "The remaining notes are on the crystal's structure and ground state.", "Without a U, the gap in r²SCAN of a compound with moments on an open d shell can be several times too narrow."]}, "run_times": {"this_property": ["r²SCAN single point (24 atoms, 24 k-points, spin-polarised): 73 s on 4 vCPUs (AMD EPYC).", "r²SCAN single point (48 atoms, 12 k-points, spin-polarised): 47 s on 16 vCPUs (Intel Xeon).", "Together these used 17 vCPU-minutes."]}}